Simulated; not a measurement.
{"formula": "TlTi5Se8", "space_group": "C2/m", "property": "magnetic ordering temperature, exchange couplings and magnons", "method": {"name": "r²SCAN linear response, with a classical Monte Carlo", "program": "The DFT code and UppASD 6.0.2"}, "notes": ["The spins are turned slightly, with all the electrons free to relax, and the energy is mapped on E = −Σ J e·e over pairs of unit vectors, so a positive J favours parallel spins.", "The model leaves out anisotropy, which can hold a collinear order against a small gain.", "The Curie–Weiss temperature is much rougher than an ordering temperature, and can have the wrong sign where couplings compete.", "A coupling's neighbours are the number of such pairs that an atom of its first site has, on average.", "An element's sites are numbered as they come in the structure.", "The values leave out spin–orbit coupling.", "The remaining notes are on the crystal's structure and ground state.", "Without a U, r²SCAN can turn an insulating sulfide or selenide with moments into a metal, as r²SCAN did GaV₄S₈ in our tests, though most such metals had no gap in HSE06 either.", "r²SCAN can give a metal moments that are too large, or that the real one lacks, and can choose the wrong order."], "caution": "Some of these results are doubtful; see the notes after them.", "values": {"curie_temperature_K": null, "mean_field_temperature_K": null, "curie_weiss_temperature_K": 345, "model_keeps_the_order": false, "magnon_bandwidth_meV": null, "mean_spins_with_what_they_induce_μB": {"Ti1": 0.74, "Ti2": 0.65, "Ti3": 1.0}, "chief_couplings": [{"pair": "Ti2–Ti3", "distance_Å": 3.24, "neighbours": 1, "J_meV": 3.6}, {"pair": "Ti2–Ti3", "distance_Å": 4.91, "neighbours": 2, "J_meV": 2.0}, {"pair": "Ti3–Ti3", "distance_Å": 3.32, "neighbours": 2, "J_meV": 70.6}, {"pair": "Ti3–Ti3", "distance_Å": 3.62, "neighbours": 2, "J_meV": -11.1}, {"pair": "Ti1–Ti2", "distance_Å": 3.39, "neighbours": 4, "J_meV": 15.2}, {"pair": "Ti1–Ti2", "distance_Å": 6.14, "neighbours": 4, "J_meV": -7.5}, {"pair": "Ti1–Ti1", "distance_Å": 3.62, "neighbours": 2, "J_meV": 6.2}, {"pair": "Ti2–Ti2", "distance_Å": 3.62, "neighbours": 2, "J_meV": 6.0}, {"pair": "Ti2–Ti2", "distance_Å": 5.73, "neighbours": 1, "J_meV": -32.3}, {"pair": "Ti2–Ti2", "distance_Å": 6.78, "neighbours": 2, "J_meV": 12.9}]}, "structure": {"cell": {"a": 18.874, "b": 3.624, "c": 9.179, "beta": 103.95}, "sites": [["Tl", "2a", 0, 0, 0], ["Ti", "2d", 0, 0.5, 0.5], ["Ti", "4i", 0.1505, 0, 0.4894], ["Ti", "4i", 0.2094, 0, 0.8519], ["Se", "4i", 0.0733, 0, 0.674], ["Se", "4i", 0.261, 0, 0.3425], ["Se", "4i", 0.3391, 0, 1.0021], ["Se", "4i", 0.4143, 0, 0.6831]], "relaxed_in": "r²SCAN", "starting_structure": "a measured one from the Crystallography Open Database"}, "ground_state": {"method": "r²SCAN", "program": "dft", "energy_above_hull_meV_per_atom": 0, "magnetic_order": "ferromagnetic", "kind_of_order_is_decided_in_this_method": false}, "notes_on_the_results": {"notes": ["In this calculation it is a metal.", "All of one atom's couplings add up to: Ti1 +45.2, Ti2 +34.3, Ti3 +126 meV. The model fades them out between 12 and 24 Å, and each sum is of the faded ones, though the chief couplings are given whole. Couplings that aren't listed change these sums markedly.", "Cooled in UppASD, the model ends in a spiral or canted state, 4.3 meV per spin below this order. That gain is 10.4% of the cooled state's energy. In that state the Ti1–Ti2 pairs at 3.39 Å that are parallel in this order have a mean cosine of +0.26, and the Ti2–Ti2 pairs at 5.73 Å that are parallel in this order have a mean cosine of −0.74.", "In a classical Monte Carlo (UppASD) the cooled state orders at 54 K, against 454 K in mean field. Since that state isn't the collinear order that was calculated, neither of its temperatures is given as a value. Couplings from small turns may not hold so far from the calculated order, so they suggest only that turning some spins would lower it. Moments this small change their size as they turn, which the model leaves out, so the temperatures may be wrong by a factor of two or more.", "The response is on a k-mesh of 405 points, with a smearing of 0.1 eV.", "A metal's distant couplings converge slowly. In our test on 142 metals of up to 16 atoms, by the force theorem, a k-mesh 1.5 times as fine, with the couplings faded out by 36 Å, changed the mean-field temperature by a median 1%. It changed those stiffnesses and magnon speeds that we would give as values by a median 3%, and one in ten by over 14%, and it reversed the order's stability against small turns in 9 of the metals.", "The remaining notes are on the crystal's structure and ground state.", "One compound that might be among its lowest competing phases, TlTi₁₂Se₁₆ (structure by analogy, space group P-1, with 29 atoms in its primitive cell), went uncalculated, so the energy above the hull may be too low.", "The magnetic order is undecided, since the lowest states are too close to rank with confidence."]}, "run_times": {"this_property": ["r²SCAN single point (14 atoms, 60 k-points, spin-polarised, light settings): 23 s on 4 vCPUs (AMD EPYC).", "r²SCAN single point with exchange couplings (14 atoms, 405 k-points, spin-polarised): 35 min on 16 vCPUs (Intel Xeon).", "UppASD, classical Heisenberg Monte Carlo temperature scan with the model's ground state (5 spins and 2,394 couplings per cell, supercells of some thousands of spins): 15 min on 2 vCPUs (AMD EPYC).", "Together these used 9.7 vCPU-hours."]}}